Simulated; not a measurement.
{"material": "amorphous SiO₂/largely crystalline HfO₂ with an oxide layer of 75% Lu and 25% Dy", "family": "dipole layers between amorphous silica and largely crystalline hafnia", "design": {"dopant": "Dy", "codopant": "Lu", "share": 75}, "added_cations_1e14_per_cm2": {"Dy": 1.81, "Lu": 5.44}, "method": "Learned potentials made this structure. NEP89 quenched the two films, and PET-MAD relaxed them, and then, with every mass set to 25 u, melted the middle of the stack at 5000 K, held it at 3200 K for 4.5 ps, cooled it to 1400 K in 9 ps and then to 100 K, and relaxed it. r²SCAN in our DFT code at 500 eV (PAW, Γ point, dipole correction) then relaxed it for up to 12 steps, towards 0.12 eV/Å. Atoms tagged 0 stayed where the potentials put them, and those tagged 2 moved as one body. The undoped stacks' and crystalline oxides' values were calculated beforehand in our DFT code, with the same PAW files. A threshold shift is the vacuum step of a blank, which is the same stack with a layer of HfO₂, less this stack's. The learned potential is poor for open 4f shells, so it melted Y in place of Dy, and only the DFT relaxation tells the two apart. There Dy is trivalent, with its 4f electrons held in the core, so their levels are left out of the gap.", "check_against_measurements": "This method missed its check: for six elements, differences between mean shifts were 0.32 V off, where 0.25 was allowed and predicting no change gives 0.44. That supports a large change's direction, and not its size. The other quantities are unchecked. Measured with Dy alone, in other stacks: about −0.25 V from a 1 nm cap, of which an unknown share reached the interface (Van Elshocht et al., Journal of Vacuum Science and Technology B 27, 209, 2009). No measured shift was compared for Lu.", "limits": "There is no silicon channel, gate metal or fixed charge, and the layer was put at the interface by hand. The potentials have no explicit long-range electrostatics. PET-MAD's energies favour large dipoles more than r²SCAN's do, so it probably exaggerates differences between layers. The slab's free faces can set its gap. The melt's height is fixed by an assumed volume for each oxide, which the added thickness mostly repeats.", "note": "This is one small glass. Its step scatters from glass to glass by 0.6 to 1.2 V, depending on the layer, so only the mean of many is a prediction. A state's shares are as our DFT code divides it among the atoms, and another division would give other shares.", "caution": "Some of these results are doubtful; see the notes after them.", "zero_of_the_shifts": "The blank only adds HfO₂ to HfO₂, which should shift nothing, yet its vacuum step lies 0.26 ± 0.05 V from that of the stack with no layer, for an unknown cause. So the zero of these shifts is unsure by about that much, and those from the blank were mostly more negative than the measured ones.", "threshold_shift_of_all_cells_V": {"mean": -0.384, "standard_error": 0.072, "cells": 127, "mean_from_the_stack_with_no_layer": -0.117}, "r2SCAN": {"vacuum_step_hafnia_less_silica_eV": -0.464, "slab_gap_eV": 4.28, "highest_filled_state_shares": {"O": 0.89, "Si": 0.02, "Hf": 0.01, "Lu": 0.07, "Dy": 0.0}, "lowest_empty_state_shares": {"O": 0.6, "Si": 0.1, "Hf": 0.23, "Lu": 0.06, "Dy": 0.01}, "threshold_shift_V": -1.029, "largest_force_left_eV_per_angstrom": 0.047, "dopants": {"Dy": {"effective_coordination_number": 5.43, "oxygen_bond_angstrom": 2.266, "share_of_its_oxygens_on_Si": 0.25, "share_of_its_oxygens_on_Hf": 0.67}, "Lu": {"effective_coordination_number": 5.45, "oxygen_bond_angstrom": 2.226, "share_of_its_oxygens_on_Si": 0.43, "share_of_its_oxygens_on_Hf": 0.52}}, "Si_O_Si_bridges": 43, "oxygens_on_one_Si": 10, "O_O_bonds": 0}, "HSE06_on_that_structure": {"vacuum_step_hafnia_less_silica_eV": -0.548, "slab_gap_eV": 5.367}, "structure_from_the_learned_potentials": {"cell_angstrom": [10.5, 10.5, 29.0], "elements": "O Si Si O O Si Si O O Si O O Si O O O O O Si O O O O O O O O O Si O O Si O O O Si Si O O O Si O O O Si O O Si O O Si Si Si O Si O O O O Si O O Si Si Si O Si Si O O O O Hf Hf O Hf Hf O O O Hf Hf O O O O O O O O O O Hf O O O Hf Hf Hf O O O O O O Hf O Hf O O O O O O O O O Hf Hf Hf O O O Hf O O O Hf O O Hf Hf Hf O O Hf O O Hf O O Hf O Hf O Lu O O O O Dy Lu Lu O Lu O O O O O Lu Dy O Lu", "tags": "10001011111010010011000010101010111011110000100001011100011010100010011012111211221212221212222112122111222112121122222121111112121121222211112211111111111111111111", "positions_angstrom": [[10.435, 0.25, 9.876], [2.773, 7.508, 6.165], [5.548, 6.995, 6.969], [3.584, 1.217, 7.91], [2.389, 1.041, 10.279], [3.217, 6.475, 8.676], [10.396, 4.37, 10.419], [4.077, 2.098, 13.124], [4.999, 0.735, 10.265], [6.422, 0.389, 10.958], [8.406, 2.38, 9.402], [2.497, 7.604, 7.765], [3.626, 3.549, 13.552], [8.548, 8.969, 6.007], [0.393, 4.509, 6.744], [0.462, 1.376, 12.184], [6.854, 7.806, 7.481], [10.115, 5.268, 9.107], [3.752, 1.483, 9.533], [6.37, 9.738, 12.066], [9.142, 8.653, 8.578], [6.147, 5.694, 6.208], [2.276, 0.732, 5.778], [8.913, 0.657, 7.544], [0.65, 2.967, 10.128], [10.33, 0.14, 5.4], [2.042, 3.532, 13.973], [8.212, 4.478, 7.451], [0.846, 1.383, 10.613], [4.796, 1.503, 5.628], [9.095, 3.859, 11.392], [2.027, 4.667, 6.698], [2.69, 6.727, 10.212], [9.077, 0.053, 13.742], [4.015, 3.057, 9.83], [0.05, 9.358, 8.998], [5.027, 5.769, 12.042], [8.666, 8.695, 17.58], [7.279, 1.633, 11.725], [1.505, 7.449, 12.686], [6.69, 4.342, 6.908], [7.545, 0.778, 5.284], [4.416, 7.71, 6.013], [2.776, 3.269, 6.288], [10.342, 1.032, 13.676], [5.593, 3.934, 8.051], [2.401, 5.958, 5.73], [9.656, 5.201, 7.559], [9.346, 6.672, 6.948], [6.58, 3.711, 10.48], [8.824, 0.057, 6.012], [5.258, 4.06, 9.652], [1.358, 7.092, 11.11], [0.628, 8.223, 10.125], [1.202, 10.078, 6.105], [2.55, 5.073, 8.186], [4.798, 6.534, 8.33], [0.573, 5.513, 11.383], [6.338, 5.25, 12.854], [6.364, 1.635, 6.041], [4.964, 7.367, 12.224], [6.475, 1.238, 7.623], [7.867, 2.889, 10.85], [3.366, 1.736, 6.395], [7.773, 1.135, 8.607], [0.888, 9.844, 7.696], [5.222, 8.836, 12.893], [8.456, 7.984, 7.273], [6.737, 3.186, 5.796], [3.894, 9.685, 12.893], [7.383, 0.023, 9.709], [1.851, 8.677, 5.512], [6.17, 5.771, 18.084], [4.567, 2.327, 23.29], [9.881, 4.769, 20.134], [8.127, 8.884, 19.598], [1.067, 8.857, 19.569], [2.816, 1.178, 23.714], [1.339, 4.672, 17.853], [6.85, 2.692, 14.99], [2.813, 10.244, 22.187], [6.319, 10.243, 22.185], [2.468, 2.304, 19.448], [4.566, 3.58, 21.708], [2.982, 6.418, 16.128], [6.318, 8.87, 23.655], [9.816, 8.869, 23.666], [8.077, 8.832, 21.704], [1.184, 10.225, 17.96], [2.814, 6.431, 23.716], [6.356, 9.903, 20.062], [4.566, 0.855, 21.899], [9.814, 4.989, 22.191], [8.066, 6.108, 21.896], [6.317, 1.178, 23.713], [4.844, 1.796, 18.616], [9.724, 7.018, 17.61], [4.566, 7.577, 23.287], [2.757, 6.214, 18.389], [1.058, 8.831, 21.704], [8.068, 3.582, 21.706], [2.985, 1.973, 16.567], [6.228, 4.553, 19.927], [10.419, 7.945, 15.732], [1.065, 0.859, 21.898], [2.813, 4.991, 22.194], [4.565, 6.105, 21.9], [4.311, 3.392, 19.61], [5.978, 8.727, 14.338], [6.318, 3.619, 23.661], [2.842, 10.103, 20.059], [8.068, 0.858, 21.895], [4.3, 9.639, 17.895], [6.604, 7.442, 19.317], [1.065, 3.58, 21.711], [2.812, 8.871, 23.655], [6.316, 6.43, 23.714], [8.068, 2.325, 23.289], [6.316, 4.992, 22.19], [6.645, 4.734, 14.721], [4.567, 8.83, 21.704], [6.19, 6.136, 16.108], [2.739, 4.818, 20.035], [2.992, 0.702, 18.224], [5.131, 0.498, 15.516], [9.81, 10.036, 20.079], [4.328, 4.537, 17.926], [8.068, 7.577, 23.286], [2.844, 7.603, 19.846], [9.812, 3.617, 23.665], [1.594, 7.387, 14.802], [4.723, 8.626, 19.578], [1.063, 7.578, 23.288], [8.318, 5.61, 18.159], [9.813, 6.426, 23.716], [9.816, 10.239, 22.189], [9.816, 1.174, 23.716], [1.064, 6.106, 21.9], [8.221, 3.932, 19.36], [8.322, 0.773, 16.244], [9.682, 2.826, 18.462], [0.904, 3.584, 19.458], [2.816, 3.62, 23.666], [1.065, 2.324, 23.293], [0.827, 5.495, 15.084], [2.425, 4.258, 15.996], [4.454, 3.959, 14.988], [3.783, 4.911, 12.648], [1.17, 7.425, 18.002], [0.992, 0.403, 14.634], [4.653, 8.267, 16.108], [8.673, 2.84, 16.262], [10.412, 4.392, 13.644], [4.953, 5.432, 10.445], [3.22, 0.485, 14.37], [9.776, 7.555, 19.564], [9.934, 2.476, 14.378], [4.584, 7.1, 18.096], [7.033, 3.538, 17.595], [8.608, 4.724, 14.888], [5.213, 2.359, 16.529], [10.132, 10.043, 16.29], [2.81, 8.915, 15.283], [7.066, 0.438, 14.506]]}, "structure_after_r2SCAN": {"cell_angstrom": [10.5, 10.5, 29.0], "elements": "O Si Si O O Si Si O O Si O O Si O O O O O Si O O O O O O O O O Si O O Si O O O Si Si O O O Si O O O Si O O Si O O Si Si Si O Si O O O O Si O O Si Si Si O Si Si O O O O Hf Hf O Hf Hf O O O Hf Hf O O O O O O O O O O Hf O O O Hf Hf Hf O O O O O O Hf O Hf O O O O O O O O O Hf Hf Hf O O O Hf O O O Hf O O Hf Hf Hf O O Hf O O Hf O O Hf O Hf O Lu O O O O Dy Lu Lu O Lu O O O O O Lu Dy O Lu", "tags": "10001011111010010011000010101010111011110000100001011100011010100010011012111211221212221212222112122111222112121122222121111112121121222211112211111111111111111111", "positions_angstrom": [[10.418, 0.258, 9.847], [2.773, 7.508, 6.165], [5.548, 6.995, 6.969], [3.584, 1.217, 7.91], [2.373, 1.033, 10.24], [3.217, 6.475, 8.676], [10.407, 4.364, 10.393], [3.92, 2.252, 12.853], [5.021, 0.765, 10.2], [6.425, 0.408, 10.906], [8.385, 2.397, 9.384], [2.497, 7.604, 7.765], [3.505, 3.69, 13.348], [8.548, 8.969, 6.007], [0.393, 4.509, 6.744], [0.406, 1.473, 12.085], [6.854, 7.806, 7.481], [10.115, 5.268, 9.107], [3.741, 1.499, 9.525], [6.378, 9.76, 11.995], [9.142, 8.653, 8.578], [6.147, 5.694, 6.208], [2.276, 0.732, 5.778], [8.913, 0.657, 7.544], [0.649, 2.978, 10.024], [10.33, 0.14, 5.4], [1.931, 3.698, 13.791], [8.212, 4.478, 7.451], [0.836, 1.407, 10.54], [4.796, 1.503, 5.628], [9.092, 3.873, 11.348], [2.027, 4.667, 6.698], [2.68, 6.726, 10.197], [9.056, 0.147, 13.683], [3.982, 3.072, 9.807], [0.05, 9.358, 8.998], [4.942, 5.895, 11.909], [8.465, 8.834, 17.27], [7.278, 1.637, 11.703], [1.448, 7.504, 12.61], [6.69, 4.342, 6.908], [7.545, 0.778, 5.284], [4.416, 7.71, 6.013], [2.776, 3.269, 6.288], [10.289, 1.169, 13.568], [5.593, 3.934, 8.051], [2.401, 5.958, 5.73], [9.656, 5.201, 7.559], [9.346, 6.672, 6.948], [6.551, 3.708, 10.491], [8.824, 0.057, 6.012], [5.242, 4.051, 9.64], [1.343, 7.096, 11.063], [0.629, 8.221, 10.081], [1.202, 10.078, 6.105], [2.55, 5.073, 8.186], [4.798, 6.534, 8.33], [0.57, 5.517, 11.354], [6.262, 5.412, 12.71], [6.364, 1.635, 6.041], [4.859, 7.493, 12.001], [6.475, 1.238, 7.623], [7.854, 2.905, 10.832], [3.366, 1.736, 6.395], [7.773, 1.135, 8.607], [0.888, 9.844, 7.696], [5.137, 8.918, 12.743], [8.456, 7.984, 7.273], [6.737, 3.186, 5.796], [3.86, 9.838, 12.656], [7.408, 0.011, 9.691], [1.851, 8.677, 5.512], [5.995, 5.952, 17.841], [4.376, 2.556, 22.972], [9.689, 4.973, 19.817], [7.944, 9.11, 19.276], [0.878, 9.055, 19.258], [2.625, 1.408, 23.396], [1.166, 4.846, 17.595], [6.748, 2.809, 14.734], [2.623, 10.474, 21.868], [6.128, 10.472, 21.867], [2.276, 2.5, 19.116], [4.376, 3.809, 21.39], [2.888, 6.577, 15.917], [6.128, 9.099, 23.337], [9.626, 9.098, 23.348], [7.887, 9.061, 21.385], [1.012, 10.396, 17.648], [2.624, 6.66, 23.397], [6.173, 10.132, 19.743], [4.376, 1.085, 21.581], [9.623, 5.218, 21.873], [7.875, 6.337, 21.577], [6.127, 1.407, 23.395], [4.675, 1.952, 18.371], [9.539, 7.168, 17.328], [4.375, 7.807, 22.969], [2.567, 6.412, 18.145], [0.868, 9.061, 21.385], [7.878, 3.811, 21.388], [2.882, 2.124, 16.272], [6.038, 4.742, 19.633], [10.228, 8.092, 15.466], [0.875, 1.088, 21.58], [2.622, 5.22, 21.875], [4.374, 6.334, 21.582], [4.114, 3.563, 19.314], [5.846, 8.768, 14.188], [6.127, 3.849, 23.343], [2.652, 10.325, 19.754], [7.878, 1.088, 21.576], [4.115, 9.807, 17.606], [6.437, 7.664, 19.037], [0.874, 3.81, 21.393], [2.621, 9.1, 23.336], [6.125, 6.659, 23.395], [7.878, 2.555, 22.97], [6.125, 5.221, 21.872], [6.537, 4.865, 14.56], [4.377, 9.059, 21.385], [6.015, 6.293, 15.877], [2.556, 5.014, 19.749], [2.811, 0.871, 17.935], [5.026, 0.629, 15.258], [9.622, 10.262, 19.753], [4.133, 4.683, 17.63], [7.877, 7.807, 22.968], [2.638, 7.824, 19.569], [9.621, 3.847, 23.346], [1.464, 7.508, 14.689], [4.559, 8.827, 19.294], [0.872, 7.808, 22.969], [8.12, 5.794, 17.897], [9.622, 6.655, 23.397], [9.626, 10.469, 21.87], [9.625, 1.404, 23.398], [0.873, 6.335, 21.581], [8.035, 4.108, 19.091], [8.115, 0.915, 16.072], [9.497, 2.993, 18.197], [0.714, 3.769, 19.18], [2.625, 3.85, 23.348], [0.875, 2.554, 22.975], [0.696, 5.629, 15.0], [2.367, 4.388, 15.829], [4.37, 4.073, 14.762], [3.669, 5.078, 12.491], [0.992, 7.605, 17.691], [0.941, 0.57, 14.52], [4.506, 8.382, 15.898], [8.539, 2.962, 16.073], [10.318, 4.545, 13.537], [4.932, 5.451, 10.349], [3.132, 0.62, 14.155], [9.598, 7.768, 19.259], [9.831, 2.604, 14.234], [4.407, 7.254, 17.898], [6.855, 3.718, 17.314], [8.495, 4.866, 14.744], [5.113, 2.475, 16.297], [9.926, 10.169, 16.02], [2.692, 9.056, 15.027], [6.956, 0.584, 14.29]]}, "notes_on_the_results": {"known_limit": "Where our DFT code holds a lanthanide's 4f shell in the core, it uses pslibrary's PAW files with an added f projector. That projector was set by agreement with VASP, so a repeat in VASP isn't wholly independent. "}, "run_times": ["melt and quench of 2 cells with the learned potential PET-MAD, 64 runs (164 atoms): 2,667 to 5,602 s each on 4 vCPUs (AMD EPYC, Intel Xeon).", "r²SCAN relaxation in our DFT code, 127 runs (164 atoms): 112 to 2,844 s each on 16 vCPUs (AMD EPYC, Intel Xeon).", "HSE06 single point in our DFT code, 4 runs (164 atoms): 563 to 2,771 s each on 16 vCPUs (AMD EPYC, Intel Xeon)."]}